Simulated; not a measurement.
{"formula": "Mn2InGaO6", "space_group": "R3", "property": "relaxed structure and formation energy", "method": {"name": "r²SCAN+U (U = 1.7 eV on Mn)", "program": "dft", "known_error": "On oxides and halides with a U in our tests, it missed measured formation enthalpies by 0.03 eV per atom and volumes by 1% on average. Its competing phases and elements may have used any of our builds. Put on one zero, their energies agreed within 0.13 meV per atom in nine of ten, but about one magnetic run in fifty ended in another state."}, "notes": ["A learned potential took the relaxation's first steps, and DFT finished it. No distortion of lower symmetry was looked for, except any that an order of spins or orbitals brings, so the crystal may be unstable against one.", "The hull is built from a list of measured and predicted phases of these elements, in the same method. Most of those were relaxed by a learned potential and then loosely by DFT, which in a few left the potential's cell as it was.", "The energies of the metals with a U, and of O₂, F₂ and Cl₂, each have a shift that is fitted to measured formation enthalpies.", "A label such as Mn1 counts that element's sites, in the structure's order.", "Our list of phases has no other structure of this formula, so none was compared.", "In our tests on oxides, the gap in r²SCAN with a U missed measured ones by 0.5 eV on average, and was about as often too wide as too narrow.", "r²SCAN+U can choose the wrong magnetic order, or give one to a crystal that really has none."], "values": {"formation_energy_eV_per_atom": -1.991, "energy_above_hull_meV_per_atom": 48, "band_gap_eV": 0.86, "gap_is_direct": false, "least_direct_gap_eV": 0.99, "density_g_per_cm3": 6.04, "volume_Å3_per_atom": 10.73, "magnetic_order": "ferromagnetic", "kind_of_order_is_decided_in_this_method": true, "net_moment_μB_per_formula_unit": 8.0, "dimensions_of_bonding": 3, "is_polar": true, "nearest_neighbours_Å": {"Mn–O": 1.92, "Ga–O": 1.95, "In–O": 2.1}, "neighbours": {"Mn1": "6 O (3 at 1.92 and 3 at 1.95 Å) [MnO₆ octahedron, angles 83 to 96°]", "Mn2": "6 O (3 at 2.08 and 3 at 2.24 Å) [MnO₆ octahedron, angles 74 to 102°]", "In": "6 O (3 at 2.10 and 3 at 2.29 Å) [InO₆ octahedron, angles 71 to 106°]", "Ga": "6 O (3 at 1.95 and 3 at 2.05 Å) [GaO₆ octahedron, angles 80 to 102°]", "O1": "2 Mn at 1.92 and 2.24 Å, 1 Ga at 2.05 Å and 1 In at 2.10 Å", "O2": "2 Mn at 1.95 and 2.08 Å, 1 Ga at 1.95 Å and 1 In at 2.29 Å"}, "shortest_distances_of_other_pairs_Å": {"Mn–In": 2.91, "Mn–Ga": 2.94, "Mn–Mn": 3.64, "In–Ga": 3.66}, "lowest_mixture_of_other_formulas": [{"formula": "Mn2O3", "space_group": "Pbca", "share_of_atoms": 0.5, "formation_energy_eV_per_atom": -2.018, "structure_is_from": "the Materials Project"}, {"formula": "InGaO3", "space_group": "P6_3/mmc", "share_of_atoms": 0.5, "formation_energy_eV_per_atom": -2.06, "structure_is_from": "the Materials Project"}], "energy_above_that_mixture_meV_per_atom": 48}, "structure": {"cell": {"a": 5.135, "c": 14.094}, "sites": [["Mn", "3a", 0, 0, 0], ["Mn", "3a", 0, 0, 0.4833], ["In", "3a", 0, 0, 0.2065], ["Ga", "3a", 0, 0, 0.6916], ["O", "9b", 0.0112, 0.628, 0.264], ["O", "9b", 0.0435, 0.3612, 0.7523]], "relaxed_in": "r²SCAN+U (U = 1.7 eV on Mn)", "before_relaxation": {"source": "a calculated one from the Alexandria database", "space_group": "R3", "cell": {"a": 5.215, "c": 14.262}, "sites": [["Mn", "3a", 0, 0, 0], ["Mn", "3a", 0, 0, 0.4857], ["In", "3a", 0, 0, 0.2071], ["Ga", "3a", 0, 0, 0.6935], ["O", "9b", 0.0145, 0.6294, 0.2637], ["O", "9b", 0.0408, 0.361, 0.753]]}}, "notes_on_the_results": {"notes": ["Through its 6 O, Mn1 shares a face with 1 In, edges with 3 Ga, and corners with 6 Mn (Mn–O–Mn 130 to 141°) and 3 In. Through its 6 O, Mn2 shares a face with 1 Ga, edges with 3 In, and corners with 6 Mn (Mn–O–Mn 130 to 141°) and 3 Ga. Through its 6 O, In shares a face with 1 Mn, edges with 3 Mn, and corners with 3 Mn and 6 Ga. Through its 6 O, Ga shares a face with 1 Mn, edges with 3 Mn, and corners with 3 Mn and 6 In.", "The formation energy is relative to Mn's fitted energy, tetragonal In, α-Ga and O₂'s fitted energy.", "Occupations of the d shells' natural orbitals, out of 1 for each spin, with U = 1.7 eV on Mn: Mn1, majority 1.00, 0.99 × 2, 0.57 × 2 and minority 0.28 × 2, 0.09 × 3; Mn2, majority 0.99 × 3, 0.95 × 2 and minority 0.10 × 2, 0.04, 0.03 × 2.", "The band gap is indirect, from the zone-boundary point k = (0.5, 0, 0.5) to a point near k = (0.41, −0.24, 0.87). Both edges of the gap belong to the majority spin. The least direct gap within one spin lies at the zone-boundary point k = (0.5, 0, 0.5). Here k is in the reciprocal axes of the conventional cell."]}, "run_times": {"relaxation_and_ground_state": ["The learned potential PET-OMat, first guess at the structure, which DFT may not use (10 atoms): 12 s on 4 vCPUs (Intel Xeon).", "r²SCAN+U single point, 7 runs (spin-polarised): from 9 s (10 atoms, 98 k-points, light settings) to 14 s (20 atoms, 49 k-points, light settings) on 4 vCPUs (AMD EPYC), summing to 82 s.", "r²SCAN+U single point, 9 runs (spin-polarised): from 11 s (20 atoms, 54 k-points, light settings) to 69 s (20 atoms, 256 k-points) on 16 vCPUs (AMD EPYC), summing to 3.1 min.", "r²SCAN+U relaxation, 4 runs (spin-polarised): from 15 s (10 atoms, 98 k-points, 9 steps) to 23 s (20 atoms, 48 k-points, 7 steps) on 16 vCPUs (AMD EPYC), summing to 77 s.", "r²SCAN+U single point with band energies, 3 runs (10 atoms, 8×8×8 k-mesh, spin-polarised): from 15 s (bands at 15 k-points) to 35 s (bands at 248 k-points) on 16 vCPUs (AMD EPYC), summing to 70 s.", "Together these used 96 vCPU-minutes."]}}